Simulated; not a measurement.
{"formula": "Sr2(PO4)I", "space_group": "P2_1/c", "property": "orbital make-up of the electronic states", "method": {"name": "r²SCAN, with Löwdin's projections of the states", "program": "our DFT code", "known_error": "In our tests on 61 crystals, our DFT code and VASP agreed within 0.05 eV on a centre and 1 point on a share nine times in ten, but another choice of orbitals often changes a share by 10 to 60% of itself, and typically moves a centre by 0.1 eV, or by 0.3 for an early metal's d and 0.7 for a metal's p."}, "notes": ["Our DFT code projects the states on free atoms' orbitals, made orthogonal by Löwdin's method, and our own script averages over energy, so counts and shares are approximate.", "A shell's centre is the mean energy of the middle 80% of its filled states, over all its element's atoms, and its marks are the means around their 10% and 90% points. Its count includes its share of the bonds, so a formally empty shell has one too.", "What a shell has below the lowest energy that is counted, as in the 2s bands of N, O and F, is left out, so its count can be short.", "Energies are from the valence-band top, and states are counted down to −12 eV. A shell may have gaps between its marks, so its centre is a mean and needn't be a level. Weight in a distant band can pull a mark far out, and the centre too.", "The shares of the highest filled and the lowest empty state are means over any states that are degenerate with them. Those within 0.3 eV can differ, since a flatter band nearby can outweigh that state.", "The empty d shell of Sr is projected on for the shares, and not for the counts.", "The d shell of Sr is wide enough to take in part of the neighbours' states, so its weight in the filled states can be too high.", "These states are calculated without spin–orbit coupling, which would split I 5p.", "The remaining notes are on the crystal's structure and ground state.", "The gap in r²SCAN is typically 20 to 30% too narrow, by our tests.", "With spin–orbit coupling a gap in r²SCAN is usually too narrow, so it needn't be nearer the real one than the gap without."], "caution": "Some of these results are doubtful; see the notes after them.", "structure": {"cell": {"a": 9.157, "b": 8.93, "c": 8.436, "beta": 112.09}, "sites": [["Sr", "4e", 0.1475, 0.1954, 0.0381], ["Sr", "4e", 0.2463, 0.6718, 0.9495], ["P", "4e", 0.0415, 0.5531, 0.2417], ["O", "4e", 0.0684, 0.1121, 0.7113], ["O", "4e", 0.1039, 0.5824, 0.4365], ["O", "4e", 0.1238, 0.6656, 0.1646], ["O", "4e", 0.139, 0.0825, 0.3346], ["I", "4e", 0.4912, 0.0998, 0.743]], "relaxed_in": "r²SCAN", "starting_structure": "a calculated one from the Materials Project"}, "values": {"filled_shells": {"P 3p": {"electrons_per_atom": 1.0, "centre_eV": -5.12, "lower_mark_eV": -5.5, "upper_mark_eV": -3.8}, "O 2p": {"electrons_per_atom": 5.1, "centre_eV": -2.81, "lower_mark_eV": -5.7, "upper_mark_eV": -0.9}, "I 5p": {"electrons_per_atom": 5.7, "centre_eV": -0.75, "lower_mark_eV": -1.4, "upper_mark_eV": -0.2}}, "shares_within_0.3_eV_of_the_valence_band_top_percent": {"I 5p": 91, "Sr 4d": 4, "O 2p": 4, "the rest": 1}, "shares_within_0.3_eV_of_the_conduction_band_bottom_percent": {"Sr 4d": 17, "O 2p": 1, "I 5p": 1, "the rest": 80}, "shares_of_the_highest_filled_state_percent": {"I 5p": 94, "Sr 4d": 3, "O 2p": 2, "the rest": 1}, "shares_of_the_lowest_empty_state_percent": {"Sr 4d": 14, "O 2p": 1, "the rest": 85}}, "ground_state": {"method": "r²SCAN", "program": "our DFT code", "energy_above_hull_meV_per_atom": 0, "magnetic_order": "none"}, "notes_on_the_results": {"notes": ["The rest of the states lies in shells that aren't named, such as most elements' outer s, or in no orbital, as between the atoms. At the conduction-band bottom it is so large that the named shells are a poor description. Most metals' empty p shells aren't projected on, so their neighbours' counts and shares take in part of that weight.", "The remaining notes are on the crystal's structure and ground state.", "The ground state's band edges weren't searched for again with spin–orbit coupling, so its gap with that may be too wide."]}, "run_times": {"this_property": ["Our DFT code, r²SCAN single point with density of states, 2 runs (32 atoms, 36 k-points, 7×7×7 k-mesh for the density of states): 82 to 99 s each on 16 vCPUs (AMD EPYC).", "Of these, the runs added for the analysis of the shells (methods run: r²SCAN) used 26 vCPU-minutes.", "Of these, the runs added for the analysis of the band edges (methods run: r²SCAN) used 22 vCPU-minutes.", "A calculation may also rest on runs that weren't added for it."]}}